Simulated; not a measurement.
{"formula": "Cd4Te3Se", "space_group": "Pmm2", "property": "surface energy and band edges", "of": {"face": "(1 0 0)", "terminations": ["Cd2Te2, with Cd2TeSe at 2.27 Å beneath it as cut", "Cd2TeSe, with Cd2Te2 at 2.27 Å beneath it as cut"]}, "method": {"name": "r²SCAN+rVV10 on a slab, with HSE06 for the band edges that are marked so", "program": "dft", "known_error": "In our tests on ten faces, ionisation energies were on average 0.4 eV off in HSE06 and 0.8 in r²SCAN, and up to 1.1 and 1.7 too low (MgO), and seven faces' affinities 0.3 and 0.4 eV off on average, and up to 0.9 and 1.2; the surface energy is untested."}, "notes": ["The cut breaks 5.2 Cd–Te (2.81 Å) and 1.7 Cd–Se (2.68 Å) bonds per nm², for the two new faces together.", "The slab's two sides differ, so its energy and stress are their means, and any pair of numbers is in the order of the terminations.", "The slab is bare and stoichiometric. A learned potential (PET-OMat) chose its cut and starting positions, from which r²SCAN+rVV10 relaxed it, with its middle held. A reconstruction may have been missed.", "The remaining notes are on the crystal's structure and ground state.", "Without spin–orbit coupling, a narrow gap in r²SCAN+rVV10 of a compound of Sb, Te, Hg or Tl can be too wide as well as too narrow.", "With spin–orbit coupling a gap in r²SCAN+rVV10 is usually too narrow, so it needn't be nearer the real one than the gap without."], "structure": {"cell": {"a": 4.538, "b": 9.084, "c": 6.394}, "sites": [["Cd", "1a", 0, 0, 0], ["Cd", "1b", 0, 0.5, 0.0353], ["Cd", "2h", 0.5, 0.2618, 0.5], ["Te", "1c", 0.5, 0, 0.2603], ["Te", "2g", 0, 0.2581, 0.7595], ["Se", "1d", 0.5, 0.5, 0.2581]], "relaxed_in": "r²SCAN+rVV10", "starting_structure": "a calculated one from the Materials Project", "slab": {"atoms": 40, "thickness_A": 22.7, "surface_cell": {"a": 6.39, "b": 9.08, "gamma": 90.0}}}, "values": {"mean_surface_energy_J_per_m2": 0.38, "ionisation_energy_eV": [5.59, 5.53], "electron_affinity_eV": [4.61, 4.54], "ionisation_energy_hse06_eV": [5.82, 5.75], "electron_affinity_hse06_eV": [4.43, 4.35], "mean_tensile_surface_stress_averaged_over_directions_N_per_m": 0.3, "outer_atoms_move_out_from_slab_middle_A": [{"Cd": {"least": -0.72, "greatest": -0.55}, "Te": 0.26}, {"Cd": -0.53, "Te": 0.33, "Se": 0.02}]}, "ground_state": {"method": "r²SCAN+rVV10", "program": "dft", "energy_above_hull_meV_per_atom": 8, "magnetic_order": "none"}, "notes_on_the_results": {"notes": ["The values leave out spin–orbit coupling, which takes the crystal's gap from 0.98 to 0.77 eV, and can move both band edges."]}, "run_times": {"this_property": ["The learned potential PET-OMat, first guess at the structure, which DFT may not use (8 atoms): 9 s on 4 vCPUs (AMD EPYC).", "The learned potential PET-OMat, screening and relaxations of candidate slabs, 3 runs (at most 128 atoms): from 26 s (1 face) to 3.5 min (13 faces) on 16 vCPUs (AMD EPYC), summing to 5.0 min.", "r²SCAN+rVV10 single point, 13 runs: from 18 s (16 atoms, 35 k-points, cell with vacuum) to 76 s (48 atoms, 16 k-points, cell with vacuum) on 16 vCPUs (AMD EPYC), summing to 9.2 min.", "r²SCAN+rVV10 single point, 6 runs: from 15 s (8 atoms, 140 k-points) to 54 s (32 atoms, 4 k-points, cell with vacuum) on 4 vCPUs (AMD EPYC), summing to 3.2 min.", "r²SCAN+rVV10 relaxation in a fixed cell, 8 runs (cell with vacuum): from 20 s (16 atoms, 20 k-points, 4 steps) to 75 s (40 atoms, 12 k-points, 5 steps) on 16 vCPUs (AMD EPYC), summing to 5.6 min.", "r²SCAN+rVV10 single point with band energies, 4 runs (cell with vacuum): from 55 s (24 atoms, 35 k-points, bands at 22 k-points) to 1.9 min (40 atoms, 20 k-points, bands at 14 k-points) on 16 vCPUs (AMD EPYC), summing to 5.4 min.", "r²SCAN+rVV10 single point with band energies, 2 runs (8 atoms, bands at 1 k-point): 13 s (72 k-points) and 17 s (108 k-points) on 4 vCPUs (AMD EPYC).", "HSE06 single point with band energies (8 atoms, 72 k-points, bands at 1 k-point): 47 s on 16 vCPUs (Intel Xeon).", "HSE06 single point, 4 runs (cell with vacuum): from 4.5 min (16 atoms, 12 k-points) to 30 min (32 atoms, 4 k-points) on 16 vCPUs (AMD EPYC), summing to 46 min.", "Together these used 19 vCPU-hours.", "These runs were for 4 cuts of its faces together."]}}